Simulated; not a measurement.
{"formula": "Tl2SnO3", "space_group": "Pnma", "property": "lattice thermal conductivity", "of": {"temperature_K": 600}, "method": {"name": "the phonons' Boltzmann equation with three-phonon, four-phonon and isotope scattering, and wave-like tunnelling between branches, on forces from r²SCAN", "program": "The DFT code, phono3py 4.13 and FourPhonon 1.3, with our own scripts for the force constants", "known_error": "In our tests near 300 K, some in PBEsol, crystals that were too anharmonic for this method or had imaginary modes came out at 0.3 to 4 times the measured value."}, "notes": ["The crystal is taken as perfectly ordered, and any mixing of its elements on one kind of site, as in a solid solution, would usually lower the conductivity, and greatly if their masses differ widely.", "An element's sites are numbered in the order in which the structure lists them.", "Wavevectors q are in the reciprocal axes of the conventional cell.", "The vibrations are calculated without spin–orbit coupling, which can shift them with such heavy atoms.", "The remaining notes are on the crystal's structure and ground state.", "The gap in r²SCAN is typically 20 to 30% too narrow, by our tests."], "caution": "Some of these results are doubtful; see the notes after them.", "values": {"conductivity_W_per_m_K": null}, "structure": {"cell": {"a": 10.265, "b": 3.247, "c": 12.603}, "sites": [["Tl", "4c", 0.1416, 0.25, 0.1063], ["Tl", "4c", 0.2975, 0.25, 0.3469], ["Sn", "4c", 0.0348, 0.25, 0.6102], ["O", "4c", 0.049, 0.25, 0.3115], ["O", "4c", 0.2046, 0.25, 0.692], ["O", "4c", 0.3945, 0.25, 0.0123]], "relaxed_in": "r²SCAN", "starting_structure": "a calculated one from the Materials Project"}, "ground_state": {"method": "r²SCAN", "program": "dft", "energy_above_hull_meV_per_atom": 0, "magnetic_order": "none"}, "notes_on_the_results": {"notes": ["The conductivity isn't settled, since at 600 K the calculated widths of its phonons are on average 11.6% of their frequencies, and we trust this perturbation theory only up to 8%. The fitted force constants give no imaginary phonon.", "The solution itself came to 0.86 W/(m K), as a mean over directions. That and the figures below may be far off, and count as no values. In our tests, crystals that were too anharmonic mostly came out at 0.4 to 0.9 times their measured conductivities, but CuI at 4 times. The force constants were fitted to the forces in 58 randomly displaced supercells, with Born charges found by perturbation theory with r²SCAN.", "By direction, the solution came to 0.51 W/(m K) along a, 1.68 along b and 0.38 along c.", "The heat capacity is 2.27 MJ/(m³ K). In displacements as large as classical thermal motion's, the cubic forces are 24% of the harmonic ones. The strongest bonds set that figure, which says little of a loosely held atom. Over all the modes, most of which carry little heat, the phonons' widths are on average 11.6% of their frequencies. Four-phonon collisions make 23% of the scattering of those that carry the heat.", "Half of the heat is carried by phonons below 85 cm⁻¹, and nine tenths below 258, in a spectrum that reaches 580. Half is carried by free paths of over 2.0 nm, in modes that hold 3.7% of the heat capacity. Half is carried by phonons that are faster than 1.7 km/s, and half by those that live longer than 0.77 ps. These medians follow whichever modes still carry the heat, so more scattering can raise them. Those figures are of the mean over directions. In the worst one, half of the heat is carried by modes that hold 0.21% of the heat capacity, and the carriers' velocities have a median component that way of 1.0 km/s, and their lifetimes a median of 2.8 ps. In the best, those are 2.7%, 1.8 km/s and 0.73 ps.", "By frequency, in steps of 50 cm⁻¹ from zero, the shares of the heat are 34, 18, 15, 17, 6, 1, 1, 3 and 2%, with 4% above 450. By branch, counted from the lowest at each wavevector, the first 6 carry 9, 5, 3, 2, 2 and 2%, and the other 66 together 76%.", "These are the 8 modes with the largest shares of the heat on this mesh of 225 wavevectors, each with its number of equivalent wavevectors, its frequency, speed and lifetime, and their joint share: branch 1 at q = (1/5, 0, 0), ×2, 8 cm⁻¹, 1.2 km/s, 69 ps, 2.4%; branch 1 at q = (0, 1/15, 0), ×2, 9 cm⁻¹, 1.3 km/s, 32 ps, 1.4%; branch 28 at q = (2/5, 2/15, 1/3), ×8, 109 cm⁻¹, 4.3 km/s, 0.88 ps, 1.2%; branch 2 at q = (0, 0, 1/3), ×2, 13 cm⁻¹, 1.4 km/s, 15 ps, 1.1%; branch 1 at q = (1/5, 0, 1/3), ×4, 15 cm⁻¹, 1.1 km/s, 16 ps, 1.1%; branch 3 at q = (2/5, 1/15, 0), ×4, 27 cm⁻¹, 2.2 km/s, 5.8 ps, 1.1%; branch 2 at q = (0, 1/15, 0), ×2, 12 cm⁻¹, 1.7 km/s, 15 ps, 1.1%; branch 2 at q = (1/5, 1/15, 0), ×4, 19 cm⁻¹, 2.0 km/s, 5.8 ps, 1.1%. The modes nearest Γ also stand for the longer waves that the mesh misses, so their shares, and those of the lowest frequencies, depend on the mesh. The four-phonon rates are sampled at random, so the lifetime and share of a mode that is scattered mostly that way can be far off.", "It would be 26% higher without four-phonon scattering, the same with one isotope of each element, and the same by relaxation times, which treat every collision as resisting the flow. Tunnelling between modes gives 36% of it, or 0.31 W/(m K), which is left out of the shares of the heat above. Our own correction for the longest sound waves, which phono3py's mesh samples poorly, gives 3% of the conductivity. In grains of 100 nm, whose walls scatter every phonon, it is 0.83 W/(m K), or 97% as much. That includes 0.31 W/(m K) of tunnelling, which was calculated again with the walls' scattering added to the modes' widths. Of the heat in those grains, tunnelling aside, half is carried below 97 cm⁻¹ and nine tenths below 267, and the lowest three branches carry 14%. With tunnelling, the conductivity within such a grain is 0.48 W/(m K) along a, 1.63 along b and 0.37 along c. Tunnelling isn't calculated again for the mean values without four-phonon scattering and with one isotope of each element, but is held at 0.31 W/(m K).", "By the fitted force constants, the lowest optical mode at Γ is 24 cm⁻¹, with 84% of its kinetic energy on Tl (43% on Tl2 and 41% on Tl1); and the lowest mode of the waves that double the cell, at q = (0, 0, 1/2), is 15 cm⁻¹, moving the atoms mostly along a, with 77% of its kinetic energy on Tl (41% on Tl1 and 36% on Tl2) and 16% on Sn. Under 40 cm⁻¹ the fit can be off by tens of cm⁻¹, and can hide a weak instability. A mode can be low because its atoms are heavy, so these shares needn't show which atom is held most loosely.", "At 600 K its phonons are strongly damped. Heat then also shifts their frequencies, which is left out, and can change the value by a third or more.", "A separate calculation of its harmonic spectrum, by frozen waves, found no imaginary mode at its own wavevectors."]}, "run_times": {"this_property": ["Drawing of randomly displaced supercells: 1 s on 4 vCPUs (Intel Xeon).", "r²SCAN single point, 62 runs: from 16 s (72 atoms, 2×2×2 k-mesh) to 70 s (120 atoms, 2×2×2 k-mesh) on 16 vCPUs (AMD EPYC), summing to 30 min.", "r²SCAN DFPT permittivity and Born charges with their ground state (24 atoms, 40 k-points, further k-points of its own for the field's response): 9.4 min on 4 vCPUs (Intel Xeon Platinum 8375C).", "phono3py and FourPhonon, phonon Boltzmann transport with three-phonon scattering and randomly sampled four-phonon processes, after a fit of force constants to given forces (24 atoms, 225 three-phonon q-points): 10 min on 16 vCPUs (AMD EPYC).", "Together these used 11 vCPU-hours."]}}